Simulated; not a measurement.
{"formula": "KGdCu2F8", "space_group": "I422", "property": "relaxed structure and formation energy", "method": {"name": "r²SCAN+U (U = 3 eV on Cu)", "program": "dft", "known_error": "On oxides, oxysalts and halides of mono- and divalent Cu in our tests, each left out of the fit of its elements' energies, it missed measured formation enthalpies by 0.02 eV per atom on average. Its competing phases and elements may have used any of our builds. Put on one zero, their energies agreed within 0.13 meV per atom in nine of ten, but about one magnetic run in fifty ended in another state."}, "notes": ["A learned potential took the relaxation's first steps, and DFT finished it. No distortion of lower symmetry was looked for, except any that an order of spins or orbitals brings, so the crystal may be unstable against one.", "The hull is built from a list of measured and predicted phases of these elements, in the same method. Most of those were relaxed by a learned potential and then loosely by DFT, which in a few left the potential's cell as it was.", "The energies of the metals with a U, and of O₂, F₂ and Cl₂, each have a shift that is fitted to measured formation enthalpies.", "The formation energy is relative to bcc K, ferromagnetic hcp Gd, Cu's fitted energy and F₂'s fitted energy.", "Our list of phases has no other structure of this formula, so none was compared.", "Its gap is called direct or indirect in the zone of the magnetic cell, which is twice as large as the crystal's primitive cell and folds its bands.", "In our tests on five chlorides and bromides, the gap in r²SCAN with a U was up to 1.5 eV too narrow. We have tested no fluoride, whose gap may be several eV too narrow.", "r²SCAN+U can choose the wrong magnetic order, or give one to a crystal that really has none."], "caution": "Some of these results are doubtful; see the notes after them.", "values": {"formation_energy_eV_per_atom": -2.931, "energy_above_hull_meV_per_atom": 21, "band_gap_eV": 3.71, "gap_is_direct": false, "least_direct_gap_eV": 3.75, "density_g_per_cm3": 4.74, "volume_Å3_per_atom": 13.87, "magnetic_order": "antiferromagnetic", "kind_of_order_is_decided_in_this_method": false, "net_moment_μB_per_formula_unit": 0.0, "dimensions_of_bonding": 3, "is_polar": false, "nearest_neighbours_Å": {"Cu–F": 1.89, "Gd–F": 2.32, "K–F": 2.62}, "neighbours": {"K": "8 F at 2.62 Å", "Gd": "8 F at 2.32 Å [GdF₈ square antiprism]", "Cu": "4 F at 1.89 Å [CuF₄ square]", "F": "1 Cu at 1.89 Å, 1 Gd at 2.32 Å and 1 K at 2.62 Å"}, "shortest_distances_of_other_pairs_Å": {"K–Cu": 3.84, "Gd–Cu": 3.84}, "lowest_mixture_of_other_formulas": [{"formula": "KCuF3", "space_group": "I4/mcm", "share_of_atoms": 0.417, "formation_energy_eV_per_atom": -2.417, "structure_is_from": "the Materials Project"}, {"formula": "GdF3", "space_group": "Pnma", "share_of_atoms": 0.333, "formation_energy_eV_per_atom": -4.427, "structure_is_by_analogy": true}, {"formula": "CuF2", "space_group": "P2_1/c", "share_of_atoms": 0.25, "formation_energy_eV_per_atom": -1.878, "structure_is_from": "the Materials Project"}], "energy_above_that_mixture_meV_per_atom": 21}, "structure": {"cell": {"a": 5.667, "c": 10.363}, "sites": [["K", "2a", 0, 0, 0], ["Gd", "2b", 0, 0, 0.5], ["Cu", "4d", 0, 0.5, 0.25], ["F", "16k", 0.1463, 0.307, 0.6243]], "relaxed_in": "r²SCAN+U (U = 3 eV on Cu)", "before_relaxation": {"source": "a calculated one, made by putting other elements into a structure from the Materials Project or the Crystallography Open Database and relaxing it with the learned potential PET-OMat", "space_group": "I422", "cell": {"a": 5.779, "c": 10.417}, "sites": [["K", "2a", 0, 0, 0], ["Gd", "2b", 0, 0, 0.5], ["Cu", "4d", 0, 0.5, 0.25], ["F", "16k", 0.1425, 0.307, 0.6234]]}}, "notes_on_the_results": {"notes": ["The lowest orders that were compared lie within 1 meV per magnetic atom of each other, so in this method the crystal would order only below about 10 K, if at all, unless other pairs of spins couple more strongly.", "Through its 8 F, Gd shares corners with 8 Cu. Through its 4 F, Cu shares corners with 4 Gd. That count leaves out K.", "The magnetic order is undecided, since the lowest states are too close to rank with confidence.", "The gap depends on the order: in r²SCAN+U and on the same k-points, another state, with a net moment of 9.0 μB per formula unit, has a gap that is 0.38 eV narrower.", "Occupations of the d shells' natural orbitals, out of 1 for each spin, with U = 3 eV on Cu: Cu, majority 1.00 × 2, 0.99 × 2, 0.98 and minority 1.00 × 2, 0.99, 0.98, 0.23.", "The electrons with a U may settle in several states, and this is the lowest that a search found in this cell."]}, "run_times": {"relaxation_and_ground_state": ["r²SCAN+U single point, 17 runs (spin-polarised): from 19 s (12 atoms, 75 k-points, light settings) to 49 s (12 atoms, 256 k-points) on 4 vCPUs (Intel Xeon), summing to 9.4 min.", "r²SCAN+U single point (24 atoms, 128 k-points, spin-polarised): 36 s on 16 vCPUs (Intel Xeon).", "r²SCAN+U search for the lowest filling of the orbitals, 2 runs (spin-polarised, light settings): 36 s (24 atoms, 8 k-points) and 37 s (12 atoms, 16 k-points) on 4 vCPUs (Intel Xeon).", "r²SCAN+U relaxation (12 atoms, 75 k-points, spin-polarised, 6 steps): 39 s on 4 vCPUs (Intel Xeon).", "r²SCAN+U single point with band energies, 2 runs (24 atoms, 128 k-points, spin-polarised): 44 s (bands at 24 k-points) and 67 s (bands at 48 k-points) on 16 vCPUs (Intel Xeon).", "Together these used 84 vCPU-minutes."]}}